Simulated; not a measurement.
{"material": "LaNiZn", "space_group": "P-62m (189)", "method": "Plane-wave PAW DFT in our DFT code, on a perfect, fully ordered crystal, which may really be disordered, or stable only at another pressure or temperature. The main method, r²SCAN, relaxed it at 0 K within its space group, and searched its primitive cell for a lower electronic or magnetic state. Its Fermi surface is in r²SCAN, PBEsol, LAK (the meta-GGA of Lebeda, Aschebrock and Kümmel), HSE06 and r²SCAN with spin–orbit coupling, all from that structure and any moments, with no further search. Spin–orbit coupling is left out unless it's named. The interpolated bands were cut into sheets at a row of energies, for a thermal mean at 295 K, and Chambers's formula was summed over the electrons' semiclassical orbits on them, without magnetic breakdown. Except in any section on phonons, the scattering isn't calculated. Every state is assumed to have either the same mean free path λ or the same relaxation time, whose size then cancels from the weak-field Hall coefficient. In r²SCAN, PBEsol, LAK, HSE06 and r²SCAN with spin–orbit coupling the sheets are the program's coarser ones, since the run with the usual ones failed. The Hall tensors for assumed scattering in r²SCAN, PBEsol, LAK, HSE06 and r²SCAN with spin–orbit coupling, at 295 K, and any bands' parts of them, come instead from further runs, in which our own code summed the weak-field limit of Chambers's formula over the sheets' triangles, with no orbits. Those sheets were cut at the usual accuracy, though in PBEsol and r²SCAN with spin–orbit coupling without the program's optional refinement.", "definitions": "The Hall tensor R is that of E = (R B) × J, and is negative for electrons. Its mean is a third of its trace. The Hall density is 1/|eR|, from that mean, and counts the carriers only for a single round pocket. ρλ is the resistivity times an equal path, and its mean is that of the mean conductivity. The Hall mobility is the size of the mean R over the mean resistivity, so in an anisotropic metal it mixes directions. It's left out where the anisotropy is extreme, or puts it above the mobility for every choice of axes. The ballistic conductance is per area of the named plane. x lies along a, y in the plane of a and b, and z at right angles to both.", "tests": "Our tests, as shares of a Hall tensor's largest component (or of 0.5e-10 m³/C, if that is more), for assumed scattering: in the main method, finer meshes and sheets moved about 4,000 metals' tensors at 0 K by a median 0.3%, about one in 100 by over 10%, and the worst by 56%. Our own sum over the triangles stands in for the orbits where the usual sheets failed, where ρλ differs over tenfold between directions, or where the tensors at 0 and 295 K lie very far apart. In PBEsol, VASP with BoltzTraP2 repeated 131 cells of up to 8 atoms within a median 2.5% for equal paths and 5% for equal times, though a tenth were over about 20% off, and the worst 73%. The finer settings moved the mean transverse magnetoresistance at 100 T nm by a median 0.3% of itself and up to 20%, where it's over 0.001%. HSE06's k-mesh is twice as coarse as the others', and neither it nor the phonons' meshes were tested.", "lab_check": "Our Hall coefficients missed their lab check, which was fixed beforehand for equal paths. In 15 nonmagnetic compounds at room temperature, two of them silicides and none an aluminide, the main method's differed from the measured ones by a median 59%, with one sign wrong, and 5 of 14 elements' signs were wrong too. For equal times the compounds' differed by 57%, with no sign wrong. With the phonons' own scattering they differed by 39%, with no sign wrong, in the 14 that gave a value. Most of the measurements are of films or were read off figures, and three doubtful ones were left out. Other studies of three of our worst misses, which we looked for only afterwards, differ from those used by up to tenfold and lie nearer to ours, so these figures may overstate our errors up to twofold.", "doubts": ["Some of these results are doubtful; see the notes after them."], "with_the_phonons'_scattering": "Its phonons weren't calculated, so its stability is unchecked too.", "Hall_coefficient_at_295_K_for_assumed_scattering_1e-10_m3_C": {"r²SCAN": {"equal_mean_free_paths": {"field along a": -1.6, "field along c": 2.27, "mean": -0.313}, "equal_relaxation_times": {"field along a": -2.18, "field along c": 2.15, "mean": -0.735}}, "PBEsol": {"equal_mean_free_paths": {"field along a": -1.66, "field along c": 2.75, "mean": -0.186}, "equal_relaxation_times": {"field along a": -2.26, "field along c": 2.75, "mean": -0.589}}, "LAK": {"equal_mean_free_paths": {"field along a": -1.52, "field along c": 2.02, "mean": -0.342}, "equal_relaxation_times": {"field along a": -2.22, "field along c": 1.69, "mean": -0.918}}, "HSE06": {"equal_mean_free_paths": {"field along a": -0.83, "field along c": 0.216, "mean": -0.481}, "equal_relaxation_times": {"field along a": -2.71, "field along c": 0.011, "mean": -1.8}}, "r²SCAN with spin–orbit coupling": {"equal_mean_free_paths": {"field along a": -1.69, "field along c": 2.78, "mean": -0.199}, "equal_relaxation_times": {"field along a": -2.29, "field along c": 1.66, "mean": -0.973}}}, "its_mean_for_equal_paths": {"sign": "All 5 methods with a value have it negative, though they share that assumption.", "range_across_methods_1e-10_m3_C": 0.295, "as_percent_of_their_mean_size": 97.0}, "from_that_mean": {"r²SCAN": {"sign": "as of electrons", "Hall_density_1e22_per_cm3": 19.9, "Hall_density_per_atom": 3.94, "Hall_mobility_for_each_nm_of_path_cm2_V_s": 0.209}, "LAK": {"sign": "as of electrons", "Hall_density_1e22_per_cm3": 18.3, "Hall_density_per_atom": 3.6, "Hall_mobility_for_each_nm_of_path_cm2_V_s": 0.225}, "HSE06": {"sign": "as of electrons", "Hall_density_1e22_per_cm3": 13.0, "Hall_density_per_atom": 2.56, "Hall_mobility_for_each_nm_of_path_cm2_V_s": 0.306}}, "by_band_in_r²SCAN_for_equal_paths": {"about": "The bands near the Fermi level, upwards in energy, but for those with next to no part. Two that a screw axis sticks together on a face of the zone count as one.", "bands": [{"percent_of_the_conductivity": 0.1, "part_of_the_mean_Hall_coefficient_1e-10_m3_C": 0.058}, {"percent_of_the_conductivity": 24.0, "part_of_the_mean_Hall_coefficient_1e-10_m3_C": 0.796}, {"percent_of_the_conductivity": 39.2, "part_of_the_mean_Hall_coefficient_1e-10_m3_C": -0.565}, {"percent_of_the_conductivity": 22.6, "part_of_the_mean_Hall_coefficient_1e-10_m3_C": -0.085}, {"percent_of_the_conductivity": 14.1, "part_of_the_mean_Hall_coefficient_1e-10_m3_C": -0.516}]}, "magnetoresistance": {"about": "The rise of the resistivity in a field, in % and to no finer than 0.001, for equal paths. It depends only on the field times the path. A mean is over fields and currents along x, y and z. These values have no lab check.", "transverse_mean": {"r²SCAN": {"100 T nm": 2.8, "1000 T nm": 55.0}, "PBEsol": {"100 T nm": 2.8, "1000 T nm": 56.0}, "LAK": {"100 T nm": 2.9, "1000 T nm": 56.0}, "HSE06": {"100 T nm": 3.1, "1000 T nm": 59.0}, "r²SCAN with spin–orbit coupling": {"100 T nm": 2.8, "1000 T nm": 55.0}}, "longitudinal_mean": {"r²SCAN": {"100 T nm": 1.7, "1000 T nm": 26.0}, "PBEsol": {"100 T nm": 1.6, "1000 T nm": 26.0}, "LAK": {"100 T nm": 1.7, "1000 T nm": 26.0}, "HSE06": {"100 T nm": 1.6, "1000 T nm": 26.0}, "r²SCAN with spin–orbit coupling": {"100 T nm": 1.5, "1000 T nm": 25.0}}, "in_r²SCAN_at_100_T_nm": {"field along x": {"current along x": 2.3, "current along y": 4.7, "current along z": 1.5}, "field along y": {"current along x": 4.8, "current along y": 2.2, "current along z": 1.4}, "field along z": {"current along x": 2.3, "current along y": 2.3, "current along z": 0.48}}}, "Fermi_surface": {"r²SCAN": {"rho_lambda_1e-16_ohm_m2": {"along a": 19.5, "along c": 10.2, "mean": 15.0}, "mean_speed_1e5_m_s": 3.96, "ballistic_conductance_1e15_S_m2": {"(0001)": 0.609, "(10-10)": 0.407, "(11-20)": 0.408, "(10-11)": 0.587}}, "PBEsol": {"rho_lambda_1e-16_ohm_m2": {"along a": 19.0, "along c": 10.4, "mean": 14.9}, "mean_speed_1e5_m_s": 3.78, "ballistic_conductance_1e15_S_m2": {"(0001)": 0.601, "(10-10)": 0.413, "(11-20)": 0.415, "(10-11)": 0.584}}, "LAK": {"rho_lambda_1e-16_ohm_m2": {"along a": 20.1, "along c": 10.2, "mean": 15.2}, "mean_speed_1e5_m_s": 3.94, "ballistic_conductance_1e15_S_m2": {"(0001)": 0.606, "(10-10)": 0.398, "(11-20)": 0.399, "(10-11)": 0.584}}, "HSE06": {"rho_lambda_1e-16_ohm_m2": {"along a": 20.9, "along c": 10.5, "mean": 15.7}, "mean_speed_1e5_m_s": 4.75, "ballistic_conductance_1e15_S_m2": {"(0001)": 0.587, "(10-10)": 0.384, "(11-20)": 0.386, "(10-11)": 0.564}}, "r²SCAN with spin–orbit coupling": {"rho_lambda_1e-16_ohm_m2": {"along a": 20.0, "along c": 10.3, "mean": 15.2}, "mean_speed_1e5_m_s": 3.9, "ballistic_conductance_1e15_S_m2": {"(0001)": 0.605, "(10-10)": 0.4, "(11-20)": 0.4, "(10-11)": 0.582}}}, "at_0_K": {"Hall_coefficient_1e-10_m3_C": {"r²SCAN": {"equal_mean_free_paths": {"field along a": -1.92, "field along c": 2.01, "mean": -0.607}, "equal_relaxation_times": {"field along a": -2.02, "field along c": 1.87, "mean": -0.726}}}, "largest_change_of_a_component_with_finer_meshes_and_sheets_in_r²SCAN": {"equal_mean_free_paths": {"1e-10_m3_C": 0.003, "percent_of_the_largest_component": 0.2}, "equal_relaxation_times": {"1e-10_m3_C": 0.013, "percent_of_the_largest_component": 0.6}}}, "copper_calculated_likewise": {"Hall_coefficient_at_295_K_1e-10_m3_C": {"with_the_phonons'_scattering": {"r²SCAN": -0.399, "PBEsol": -0.389, "RPBE": -0.477}, "equal_mean_free_paths": {"r²SCAN": -0.357, "PBEsol": -0.358, "LAK": -0.35, "HSE06": -0.375}, "equal_relaxation_times": {"r²SCAN": -0.452, "PBEsol": -0.453, "LAK": -0.444, "HSE06": -0.472}}, "transverse_magnetoresistance_at_100_T_nm_percent": {"r²SCAN": 0.027, "PBEsol": 0.027, "LAK": 0.027, "HSE06": 0.028}}, "structure_in_r²SCAN": {"conventional_cell": {"lengths_A": [7.2448, 7.2448, 3.9079], "angles_deg": [90.0, 90.0, 120.0]}, "primitive_vectors_A": [[7.2448, 0.0, 0.0], [-3.6224, 6.2741, 0.0], [0.0, 0.0, 3.9079]], "fractional_sites": [["La", 0.4193, 0.0, 0.0], ["La", 0.0, 0.4193, 0.0], ["La", 0.5807, 0.5807, 0.0], ["Ni", 0.0, 0.0, 0.0], ["Ni", 0.3333, 0.6667, 0.5], ["Ni", 0.6667, 0.3333, 0.5], ["Zn", 0.7771, 0.0, 0.5], ["Zn", 0.0, 0.7771, 0.5], ["Zn", 0.2229, 0.2229, 0.5]]}, "notes_on_the_results": {"doubts": ["In HSE06 the program warned of a possible lower state, with a gap or unpaired spins, though true metals can get that warning too. None was searched for.", "In r²SCAN its bands' parts of the mean Hall coefficient for equal paths nearly cancel, so unequal scattering could change even its sign.", "In HSE06 the Hall tensor's terms change sharply with energy, which our row of energies may not resolve, so at 295 K it may be 10% off or more."]}, "run_times": ["r²SCAN relaxation of the crystal, with a search for lower electronic states, in our DFT code (9 atoms): 123 s on 32 vCPUs (AMD EPYC).", "r²SCAN Fermi sheets at 295 K, with their orbits in a magnetic field, in our DFT code, in which at least one calculation stopped for want of memory: 139 s on 16 vCPUs (AMD EPYC).", "r²SCAN Fermi sheets at 295 K, with their orbits in a magnetic field, in our DFT code (9 atoms): 76 s on 16 vCPUs (AMD EPYC).", "r²SCAN Fermi sheets at 0 K, with their orbits in a magnetic field, in our DFT code, 2 runs (9 atoms): 42 to 92 s each on 16 vCPUs (AMD EPYC, Intel Xeon).", "PBEsol Fermi sheets at 295 K, with their orbits in a magnetic field, in our DFT code, in which at least one calculation stopped for want of memory: 119 s on 16 vCPUs (Intel Xeon).", "PBEsol Fermi sheets at 295 K, with their orbits in a magnetic field, in our DFT code (9 atoms): 37 s on 16 vCPUs (AMD EPYC).", "LAK Fermi sheets at 295 K, with their orbits in a magnetic field, in our DFT code, in which at least one calculation stopped for want of memory: 277 s on 16 vCPUs (AMD EPYC 9755).", "LAK Fermi sheets at 295 K, with their orbits in a magnetic field, in our DFT code (9 atoms): 65 s on 16 vCPUs (Intel Xeon).", "HSE06 Fermi sheets at 295 K, with their orbits in a magnetic field, in our DFT code, in which at least one calculation stopped for want of memory: 240 s on 16 vCPUs (AMD EPYC).", "HSE06 Fermi sheets at 295 K, with their orbits in a magnetic field, in our DFT code (9 atoms): 66 s on 16 vCPUs (AMD EPYC 9R45).", "r²SCAN with spin–orbit coupling Fermi sheets at 295 K, with their orbits in a magnetic field, in our DFT code, in which at least one calculation stopped for want of memory: 326 s on 16 vCPUs (Intel Xeon).", "r²SCAN with spin–orbit coupling Fermi sheets at 295 K, with their orbits in a magnetic field, in our DFT code (9 atoms): 143 s on 16 vCPUs (AMD EPYC).", "r²SCAN Fermi sheets at 295 K, for the sum over their triangles, in our DFT code (9 atoms): 195 s on 16 vCPUs (AMD EPYC).", "PBEsol Fermi sheets at 295 K, for the sum over their triangles, in our DFT code (9 atoms): 38 s on 16 vCPUs (AMD EPYC).", "LAK Fermi sheets at 295 K, for the sum over their triangles, in our DFT code, 2 runs (9 atoms): 35 to 228 s each on 16 vCPUs (AMD EPYC).", "HSE06 Fermi sheets at 295 K, for the sum over their triangles, in our DFT code, 2 runs (9 atoms): 145 to 908 s each on 16 vCPUs (AMD EPYC).", "r²SCAN with spin–orbit coupling Fermi sheets at 295 K, for the sum over their triangles, in our DFT code (9 atoms): 106 s on 16 vCPUs (AMD EPYC)."]}